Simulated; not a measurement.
{"formula": "Ni4Pd2Pt", "space_group": "Cmmm", "property": "electric field gradients and quadrupole couplings", "method": {"name": "r²SCAN", "program": "our DFT code", "known_error": "These runs use our DFT code's usual PAW data, as the ground state did."}, "notes": ["The gradients are for atoms at rest. Vzz is the tensor's principal value of largest size. A coupling is the size of eQVzz/h, for the isotope's tabulated quadrupole moment Q (Stone, IAEA, INDC(NDS)-0833, 2021). A site's number counts its element's sites in the structure's order.", "Spin–orbit coupling is left out, which can move the gradients at and beside Pt. In our tests it moved some heavy elements' by next to nothing, and Bi's in Bi₂Se₃ by over half.", "We haven't compared a gradient at Pt with measurement, so the known error doesn't cover it.", "The gradients are those of the magnetic state, whose order, uneven filling of the orbitals or slight distortion can give a site a gradient or an asymmetry that the structure's symmetry forbids. Where it makes a site's atoms differ, the largest is given. An NQR line leaves out the hyperfine field of that order, which would split it.", "The remaining notes are on the crystal's structure and ground state.", "r²SCAN can give a metal moments that are too large, or that the real one lacks, and can choose the wrong order."], "caution": "Some of these results are doubtful; see the notes after them.", "structure": {"cell": {"a": 2.669, "b": 25.282, "c": 2.661}, "sites": [["Ni", "4i", 0, 0.0725, 0], ["Ni", "4j", 0, 0.3675, 0.5], ["Pd", "4i", 0, 0.2031, 0], ["Pt", "2c", 0.5, 0, 0.5]], "relaxed_in": "r²SCAN", "starting_structure": "a calculated one from the Alexandria database"}, "values": {"sites": {"Ni1": {"Vzz_1e21_V_per_m2": 1.24, "asymmetry": 0.32, "isotope": "61Ni", "quadrupole_coupling_size_MHz": 4.87, "highest_NQR_line_MHz": 2.47}, "Ni2": {"Vzz_1e21_V_per_m2": 1.2, "asymmetry": 0.23, "isotope": "61Ni", "quadrupole_coupling_size_MHz": 4.71, "highest_NQR_line_MHz": 2.37}, "Pd": {"Vzz_1e21_V_per_m2": -0.94, "asymmetry": 0.18, "isotope": "105Pd", "quadrupole_coupling_size_MHz": 14.9, "highest_NQR_line_MHz": 4.45}, "Pt": {"Vzz_1e21_V_per_m2": 6.68, "asymmetry": 0.06, "Vzz_axis": "along b"}}}, "ground_state": {"method": "r²SCAN", "program": "our DFT code", "energy_above_hull_meV_per_atom": 81, "magnetic_order": "ferromagnetic", "kind_of_order_is_decided_in_this_method": false}, "notes_on_the_results": {"notes": ["By Löwdin's projections in our DFT code, Pt's d orbitals hold 9.04 electrons, and dxy + dx²−y² − (dxz + dyz)/2 − dz² is −0.08, with z along the axis of Vzz. These counts move charge from anions to cations, so they compare only between sites with like neighbours, and to about 0.03 electron. A positive imbalance makes Vzz more positive, but uneven p orbitals, which aren't counted, often outweigh it.", "The gradient at Pd and Pt is what is left of large parts that cancel. In our repeats of gradients over 0.3 × 10²¹ V/m² that passed our other checks, our DFT code's and VASP's sizes differed by over a quarter at 3 of 36 sites of Pd.", "The gradient at Ni1 and Ni2 is less sure than the known error says. In our repeats of gradients over 0.3 × 10²¹ V/m² that passed our other checks, our DFT code's and VASP's sizes differed by over a quarter at 17 of 48 sites of Ni, against 4% of the sites of most other elements.", "At Ni1, Ni2 and Pd, a coarser mesh of k-points may change the gradient by up to a quarter, or by 0.04 × 10²¹ V/m² where it is small.", "The remaining notes are on the crystal's structure and ground state.", "The magnetic order is undecided, since the lowest states are too close to rank with confidence."]}, "run_times": {"this_property": ["Our DFT code, r²SCAN single point with electric field gradients (7 atoms, 4,352 k-points, spin-polarised): 84 s on 16 vCPUs (Intel Xeon).", "Our DFT code, r²SCAN single point with electric field gradients on a coarser k-mesh as a check (7 atoms, 2,128 k-points, spin-polarised): 37 s on 16 vCPUs (Intel Xeon).", "Our DFT code, r²SCAN single point (7 atoms, 936 k-points, spin-polarised): 61 s on 16 vCPUs (Intel Xeon).", "Together these used 49 vCPU-minutes."]}}